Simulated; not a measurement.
{"material": "amorphous Co₇₀B₃₀", "nominal_atomic_percent": {"B": 30.0, "Co": 70.0}, "how_its_cells_were_made": "The learned potential PET-OMat-S 1.0 cooled 4 melts of about 100 atoms (starting temperature 2300 to 2600 K) at 62 to 72 K/ps, with its pressure corrected to DFT's, to 45% of their starting temperature, and then to 300 K in a few ps. VASP, in r²SCAN at one k-point, with collinear spin from a ferromagnetic start, then relaxed each glass's atoms and volume at 0 K. So fast a quench leaves more disorder than a real glass has, and the composition may really crystallise or unmix.", "cell": "Number 4 of 4. One cell's values scatter about the glass's.", "atoms_in_the_cell": {"B": 30, "Co": 70}, "structure": {"method": "A learned potential's quench, relaxed in r²SCAN by VASP.", "cubic_cell_side_angstrom": 9.701, "positions_angstrom": {"B": [[0.85, 2.34, 1.63], [9.45, 4.63, 3.9], [5.34, 0.59, 8.92], [1.73, 8.42, 2.77], [8.1, 7.85, 2.43], [0.52, 4.06, 2.14], [7.7, 7.51, 9.04], [8.69, 5.32, 6.86], [1.19, 9.51, 6.8], [8.94, 4.92, 8.77], [1.82, 6.73, 8.88], [7.46, 9.33, 6.41], [3.95, 0.78, 2.38], [2.49, 1.61, 1.76], [5.22, 8.85, 4.42], [6.46, 3.15, 1.68], [4.86, 1.59, 3.7], [5.88, 8.53, 6.06], [8.21, 2.07, 9.01], [4.25, 7.2, 1.35], [2.85, 8.98, 7.18], [1.94, 5.29, 2.08], [4.15, 2.09, 6.64], [4.4, 3.92, 6.91], [9.44, 0.39, 4.26], [5.07, 3.42, 0.4], [1.97, 5.46, 5.77], [3.42, 0.18, 8.89], [1.34, 2.89, 7.67], [6.67, 2.7, 6.03]], "Co": [[1.81, 1.57, 9.51], [5.42, 2.56, 8.22], [4.58, 3.18, 2.47], [3.64, 0.71, 5.06], [6.08, 7.29, 2.43], [3.81, 8.36, 3.06], [1.75, 4.45, 3.94], [0.24, 3.56, 5.85], [9.37, 0.7, 0.37], [0.14, 3.23, 9.31], [2.43, 3.56, 1.26], [0.06, 8.11, 1.02], [8.32, 1.55, 5.48], [2.62, 2.29, 3.65], [5.72, 6.82, 4.77], [5.92, 4.77, 3.71], [3.25, 5.64, 7.44], [4.1, 1.68, 0.49], [1.67, 7.37, 6.81], [1.37, 8.96, 8.75], [2.6, 3.45, 6.1], [3.94, 5.29, 5.15], [0.22, 6.1, 2.62], [7.09, 1.17, 7.6], [5.21, 4.85, 8.61], [6.65, 1.41, 0.51], [5.76, 5.12, 1.36], [7.29, 3.83, 9.64], [0.08, 6.11, 5.36], [6.82, 2.41, 3.53], [3.8, 7.9, 5.65], [8.03, 3.46, 7.4], [0.78, 5.43, 0.36], [2.63, 9.38, 1.1], [3.46, 5.5, 0.22], [7.26, 5.79, 8.21], [1.02, 4.93, 7.61], [0.96, 0.57, 2.67], [6.13, 4.82, 6.28], [1.1, 1.44, 5.33], [8.24, 0.4, 2.6], [9.66, 1.41, 7.55], [3.55, 7.79, 8.79], [7.37, 8.78, 0.81], [4.87, 3.04, 5.05], [5.89, 0.16, 2.8], [8.66, 9.07, 8.26], [7.88, 6.39, 3.89], [3.11, 3.45, 8.61], [7.87, 4.1, 4.99], [9.34, 8.85, 5.88], [8.07, 6.26, 0.91], [9.5, 6.89, 8.35], [8.52, 2.5, 1.52], [7.97, 4.47, 2.47], [9.54, 2.58, 3.61], [3.85, 5.62, 2.78], [6.31, 8.63, 8.18], [9.62, 8.18, 3.64], [7.37, 8.74, 4.39], [5.73, 6.94, 9.68], [2.47, 1.25, 7.31], [1.84, 9.01, 4.8], [2.14, 6.81, 4.09], [6.01, 0.85, 5.34], [2.26, 7.11, 1.39], [4.61, 0.17, 7.17], [5.24, 6.81, 7.2], [4.97, 9.09, 0.8], [7.64, 7.16, 6.35]]}}, "density": {"method": "The volume that VASP's r²SCAN gave after the learned potential's quench.", "known_error": "Against 31 measured amorphous metals it was 3% high on average, and its root-mean-square error in a change was 9%.", "g_per_cm3": 8.09}}